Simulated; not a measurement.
{"title": "CF₄ breaking its C–F bond, on bare NiO(100)", "sort": "an etchant's dissociation", "process": "chemical etching, by neutral molecules or atoms in a vacuum, with no ions, light or solvent", "equation": "the surface + CF₄(g) → CF₃ (on 1 Ni and 1 O) + F (on 1 Ni)", "notation": "A star marks an atom that is bound to the rest of the solid, a dot a dangling bond, and (g) one molecule or atom in the gas.", "surface": "bare NiO(100).", "molecules": ["CF₄, carbon tetrafluoride"], "series": [{"series": "A molecule breaks one of its bonds on a bare surface (the surface: bare NiO(100))", "what_changes": "the etchant", "here": "CF₄"}, {"series": "A molecule breaks one of its bonds on a bare surface (the etchant: CF₄)", "what_changes": "the surface and its site", "here": "bare NiO(100)"}], "method": {"slab": "The slab was cut from the bulk crystal, with 3 planes, of which the lowest is held. Its (111) planes of Ni have opposed moments, and the lattice is cubic, at that state's relaxed volume. Its back is bare and relaxed. For this record DFT relaxed all but the 32 held atoms of the slab's 96 (Ni₄₈O₄₈), in a periodic cell of 11.74 by 11.74 Å at 90° (1.38 nm²) that is 22.5 Å high.", "dft": "Plane-wave PAW DFT, with a cutoff of 570 eV (around which the plane waves fade out), the Γ point alone, Gaussian smearing of 0.01 eV and a dipole correction. Each gas is one molecule in a box, at the same cutoff. Structures were converged on r²SCAN+rVV10's own forces, to 0.03 eV/Å unless a doubt says otherwise, by our optimiser, in which a learned potential only chooses the next point. Each energy is then a single point with a search for lower electronic states, magnetic ones included. The values in HSE06-D3(BJ), rev-vdW-DF2 and RPBE are such single points on r²SCAN+rVV10's structures, and not those methods' own minima or saddles. RPBE has no dispersion term, so can put a state that dispersion binds, as it does a large adsorbed molecule, far too high.", "search": "Paths were searched with the potential PET-MAD (PET-MAD-S 1.6, learned from r²SCAN without spin), with D3(BJ) added. From 1 choice of reacting atoms it relaxed 154 poses with the bonds half made, tried to climb from 4 of them to saddles, and drove the bonds from 16 other starts, and found 16 paths, repeats included. One of the lowest paths was then tried in DFT. Each saddle has a negative curvature in DFT, and was followed down on both sides. A lower path, or another reaction altogether, may exist. Any barrier between the gas and the path's start wasn't searched for in DFT. Beside those counts, a second search from 23 new starts, with another learned potential, offered DFT no further path. The lowest product was sought from poses of the whole gas, and then by 647 relaxations in another learned potential, with the fragments set down at random sites or as in like cases' products. DFT relaxed 5 of the forms that those searches gave. The times that are listed leave out those searches' runs on the potentials.", "zero_point_terms": "They are harmonic, from the vibrations of 15 atoms at and around the reacting bonds, with all the others held.", "warnings": "The optimiser's points go through the program's interface for dynamics, which can warn of a trajectory's energy whenever the search jumps to an unrelated structure. A real change of electronic state at a given structure shows against its single point, and is then listed as a doubt."}, "known_errors": ["This sort of step hasn't been checked against measurements. Where 17 saddles from the same search were set against experiments, mostly for small molecules on silicon and metals, r²SCAN+rVV10's energy from the gas was off by 0.38 eV on average (70% of their mean size), and too low in 16.", "In a random 44 steps with a whole barrier, a harder search from another seed moved that by a mean 0.04 eV (3%), and lowered no highest saddle by over 0.05 eV, but in two it found only a barrier 0.3 or 0.5 eV (5 or 48%) higher. Of eight with a partial or stray path, it lowered one by 1.05 eV (75% of those barriers' mean). Of 11 with no barrier, it gave a saddle in one. ", "Energies are electronic ones, extrapolated to no smearing, with no zero-point, thermal or entropy terms and no spin–orbit coupling. They hold for this slab and coverage, and the slab's size wasn't varied for this case.", "The usual search tries only some starts, at nearby pairs of sites, so for a dissociation it can miss a much easier route, such as an attack from another side or by a farther atom."], "doubts": ["No Hubbard U is applied to Ni.", "Some of these results are doubtful; see the notes after them."], "reacting_bonds": {"mechanism_searched": "One C–F bond parts. The halves were drawn towards open atoms of the surface, but are free to end anywhere, or to part further.", "site_and_mechanism": "with F drawn to Ni and C to O", "bonds_to_break": ["F98–C97"], "pairs_that_the_search_drew_together": ["Ni65–F98", "O81–C97"]}, "outcome": "Two saddles were found on the path. DFT also met a lower product, in which F98 has taken O81's site, for a reaction energy of -1.45 eV in r²SCAN+rVV10.", "values": [{"quantity": "barrier", "definition": "The energy of saddle 2 less that of the path's start. It's the path's largest rise from a minimum to a later saddle. Each method takes its own largest such value, among the sound states that it calculated, so in HSE06-D3(BJ) it's from the path's start to saddle 1.", "eV": {"r²SCAN+rVV10": 2.5, "HSE06-D3(BJ)": 3.56, "rev-vdW-DF2": 2.11, "RPBE": 2.46}, "agreement": "The slab's 3 methods with dispersion span 1.45 eV, or 58% of r²SCAN+rVV10's value.", "zero_point_term_to_add_eV": {"r²SCAN+rVV10": -0.1}}, {"quantity": "saddle's energy from the gas", "definition": "The energy of saddle 2 less that of the reactants apart. It's negative where the saddle lies below the gas's level. Each method takes its own largest such value, among the sound states that it calculated, so in HSE06-D3(BJ) it's from the reactants apart to saddle 1.", "eV": {"r²SCAN+rVV10": 2.16, "HSE06-D3(BJ)": 3.36, "rev-vdW-DF2": 1.94, "RPBE": 2.73}, "agreement": "The slab's 3 methods with dispersion agree on the sign, and span 1.42 eV, or 66% of r²SCAN+rVV10's value. RPBE, without dispersion, has the same sign as r²SCAN+rVV10.", "zero_point_term_to_add_eV": {"r²SCAN+rVV10": -0.09}}, {"quantity": "reverse barrier", "definition": "The energy of saddle 2 less that of the path's end. It's the largest such rise on the way back from the path's end. Each method takes its own largest such value, among the sound states that it calculated, so in HSE06-D3(BJ) it's from the path's end to saddle 1.", "eV": {"r²SCAN+rVV10": 2.49, "HSE06-D3(BJ)": 3.4, "rev-vdW-DF2": 2.14, "RPBE": 2.19}, "agreement": "The slab's 3 methods with dispersion span 1.26 eV, or 51% of r²SCAN+rVV10's value.", "zero_point_term_to_add_eV": {"r²SCAN+rVV10": -0.1}}, {"quantity": "largest rise", "definition": "Each method's own largest rise from one state to a later one, between the reactants and the products, among the states that it calculated. In r²SCAN+rVV10 it's from the path's start to saddle 2.", "eV": {"r²SCAN+rVV10": 2.5, "HSE06-D3(BJ)": 3.56, "rev-vdW-DF2": 2.11, "RPBE": 2.73}, "agreement": "The slab's 3 methods with dispersion span 1.45 eV, or 58% of r²SCAN+rVV10's value.", "zero_point_term_to_add_eV": {"r²SCAN+rVV10": -0.1}}, {"quantity": "adsorption energy", "definition": "The energy of the path's start less that of the reactants apart. It's negative where the gas binds, before it reacts. Only places near the reacting sites were searched.", "eV": {"r²SCAN+rVV10": -0.34, "HSE06-D3(BJ)": -0.2, "rev-vdW-DF2": -0.17, "RPBE": 0.27}, "agreement": "The slab's 3 methods with dispersion agree on the sign, and span 0.17 eV, or 50% of r²SCAN+rVV10's value. RPBE, without dispersion, has the opposite sign to r²SCAN+rVV10.", "zero_point_term_to_add_eV": {"r²SCAN+rVV10": 0.02}}, {"quantity": "reaction energy", "definition": "The energy of the path's end less that of the reactants apart. It's negative where the step releases energy. The product is the minimum in which this path ends, and may not be the lowest.", "eV": {"r²SCAN+rVV10": -0.33, "HSE06-D3(BJ)": -0.04, "rev-vdW-DF2": -0.21, "RPBE": 0.54}, "agreement": "The slab's 3 methods with dispersion agree on the sign, and span 0.29 eV, or 88% of r²SCAN+rVV10's value. RPBE, without dispersion, has the opposite sign to r²SCAN+rVV10.", "zero_point_term_to_add_eV": {"r²SCAN+rVV10": 0.01}}], "rate_constants": {"about": "log₁₀ of rates in s⁻¹ over one saddle at one site, by harmonic transition-state theory. Each takes its method's energies, and r²SCAN+rVV10's quantum vibrations of the atoms that the zero-point terms cover, with those under 50 cm⁻¹ raised to that. The spread is that of the methods with dispersion. It isn't the whole error, since tunnelling, other paths, anharmonic motion and the other atoms' entropy are left out. None is given where a barrier is too low for the theory, or from a molecule that the method binds by under 3kT. They haven't been checked against measurements, and aren't rates of growth or etching.", "tables": [{"of": "From the gas over saddle 2. It's for a free site and an ideal gas at 1 Torr, and holds while adsorbed molecules mostly desorb again. None is given where they would mostly fill the site. In HSE06-D3(BJ) another of the path's rises is larger, so there the step can be slower than this.", "rates": [{"celsius": 25, "log10_per_second": {"r²SCAN+rVV10": -33.5, "HSE06-D3(BJ)": -52.6, "rev-vdW-DF2": -29.6, "RPBE": -43.1}, "spread_in_decades": 23.0}, {"celsius": 250, "log10_per_second": {"r²SCAN+rVV10": -17.7, "HSE06-D3(BJ)": -28.6, "rev-vdW-DF2": -15.5, "RPBE": -23.2}, "spread_in_decades": 13.1}, {"celsius": 600, "log10_per_second": {"r²SCAN+rVV10": -9.1, "HSE06-D3(BJ)": -15.6, "rev-vdW-DF2": -7.8, "RPBE": -12.4}, "spread_in_decades": 7.8}]}, {"of": "From the path's start over saddle 2. The molecule can desorb instead, so this doesn't rank gases by how readily they react. In HSE06-D3(BJ) another of the path's rises is larger, so there the step can be slower than this.", "rates": [{"celsius": 25, "log10_per_second": {"r²SCAN+rVV10": -28.3, "HSE06-D3(BJ)": -45.0, "rev-vdW-DF2": -21.5, "RPBE": null}, "spread_in_decades": 23.5}, {"celsius": 250, "log10_per_second": {"r²SCAN+rVV10": -10.5, "HSE06-D3(BJ)": -20.1, "rev-vdW-DF2": -6.7, "RPBE": null}, "spread_in_decades": 13.4}, {"celsius": 600, "log10_per_second": {"r²SCAN+rVV10": -1.0, "HSE06-D3(BJ)": null, "rev-vdW-DF2": null, "RPBE": null}}]}, {"of": "Backwards from the path's end over saddle 2. In HSE06-D3(BJ) another of the path's rises is larger, so there the step can be slower than this.", "rates": [{"celsius": 25, "log10_per_second": {"r²SCAN+rVV10": -27.5, "HSE06-D3(BJ)": -41.9, "rev-vdW-DF2": -21.7, "RPBE": -22.4}, "spread_in_decades": 20.2}, {"celsius": 250, "log10_per_second": {"r²SCAN+rVV10": -9.8, "HSE06-D3(BJ)": -18.0, "rev-vdW-DF2": -6.5, "RPBE": -6.9}, "spread_in_decades": 11.5}, {"celsius": 600, "log10_per_second": {"r²SCAN+rVV10": -0.3, "HSE06-D3(BJ)": -5.2, "rev-vdW-DF2": 1.7, "RPBE": 1.4}, "spread_in_decades": 6.9}]}]}, "notes": ["A separate search over sites and conformers found no product of this equation alone that lies more than 0.05 eV below this path's.", "HSE06-D3(BJ)'s values are less sure, since the program warned of the surface before the step, the path's start, saddle 1, saddle 2 and the path's end (dispersion reference change, changed order).", "D3's coefficients for Ni switch near these structures, by a step of about 0.07 eV for each such atom, so HSE06-D3(BJ)'s values, and any that build on them, are less sure."], "states": {"about": "All of these are r²SCAN+rVV10's, unless a key names another method. An atom's number is its place in the cell, and a bonded neighbour is any atom within about 1.3 times the sum of the covalent radii, which at a saddle can be a mere contact. Energies count from the surface before the step, with any arriving gas far away. An imaginary wavenumber is from DFT's curvature along a direction that the optimiser's model gave, so its size is a lower limit. Atoms' moments are Hirshfeld's. A slab's gap and edges are those of the whole thin slab at its k-points, surface states and underside included, so they aren't the material's own. Where a molecule has no bound empty level, its LUMO is a state of its box. The dipole is the whole cell's, and is positive where its positive end is on top.", "in_order": [{"state": "the surface before the step", "is": "a minimum", "bonded_neighbours_Å": {"Ni65": "O49 2.04, O93 2.07, O96 2.07, O84 2.08, O81 2.08", "O81": "Ni33 2.06, Ni73 2.07, Ni74 2.07, Ni66 2.08, Ni65 2.08"}, "bader_charges_e": {"Ni65": 1.25, "O81": -1.25}, "moments_muB": {"cell": 0.0, "Ni1": 1.6, "Ni2": 1.6, "Ni3": 1.6, "Ni4": 1.6}, "gap_eV": {"r²SCAN+rVV10": 1.88, "HSE06-D3(BJ)": 3.6}, "band_edges_from_the_vacuum_eV": {"r²SCAN+rVV10": {"highest_filled": -4.78, "lowest_empty": -2.9}, "HSE06-D3(BJ)": {"highest_filled": -5.6, "lowest_empty": -2.0}}, "dipole_e_Å": 0.0}, {"state": "the arriving gas", "is": "a molecule of CF₄", "lengths_Å": {"F98–C97": 1.32}, "bonded_neighbours_Å": {"C97": "F99 1.32, F98 1.32, F101 1.32, F100 1.32", "F98": "C97 1.32"}, "bader_charges_e": {"C97": 2.66, "F98": -0.66}, "homo_lumo_gap_eV": {"r²SCAN+rVV10": 10.81, "HSE06-D3(BJ)": 11.9}}, {"state": "the path's start", "is": "a minimum", "energy_eV": -0.34, "lengths_Å": {"F98–C97": 1.33, "Ni65–F98": 2.64, "O81–C97": 3.19}, "bonded_neighbours_Å": {"Ni65": "O49 2.04, O96 2.07, O93 2.08, O81 2.08, O84 2.08", "O81": "Ni33 2.05, Ni73 2.07, Ni74 2.07, Ni65 2.08, Ni66 2.08", "C97": "F99 1.32, F101 1.32, F98 1.33, F100 1.33", "F98": "C97 1.33"}, "bader_charges_e": {"Ni65": 1.26, "O81": -1.25, "C97": 2.66, "F98": -0.68, "sum over the atoms from the gas": -0.03}, "moments_muB": {"cell": 0.0, "Ni1": 1.6, "Ni2": 1.6, "Ni3": 1.6, "Ni4": 1.6}, "gap_eV": {"r²SCAN+rVV10": 1.88, "HSE06-D3(BJ)": 3.6}, "dipole_e_Å": 0.1}, {"state": "saddle 1", "is": "a saddle", "energy_eV": 2.0, "lengths_Å": {"F98–C97": 2.19, "Ni65–F98": 1.86, "O81–C97": 2.89}, "imaginary_wavenumber_per_cm": 134, "bonded_neighbours_Å": {"Ni65": "F98 1.86, O96 2.09, O81 2.10, O93 2.13, O84 2.13", "O81": "Ni33 2.01, Ni74 2.05, Ni73 2.06, Ni66 2.09, Ni65 2.10", "C97": "F101 1.30, F99 1.34, F100 1.34", "F98": "Ni65 1.86"}, "bader_charges_e": {"Ni65": 1.39, "O81": -1.21, "C97": 2.04, "F98": -0.67, "sum over the atoms from the gas": -0.65}, "moments_muB": {"cell": 0.0, "Ni65": -1.71, "Ni68": -1.61, "Ni1": 1.6, "Ni2": 1.6}, "gap_eV": {"r²SCAN+rVV10": 0.08, "HSE06-D3(BJ)": 0.41}, "dipole_e_Å": -0.39}, {"state": "intermediate 1", "is": "a minimum", "energy_eV": 1.98, "lengths_Å": {"F98–C97": 2.42, "Ni65–F98": 1.84, "O81–C97": 2.78}}, {"state": "saddle 2", "is": "a saddle", "energy_eV": 2.16, "lengths_Å": {"F98–C97": 2.45, "Ni65–F98": 1.83, "O81–C97": 2.25}, "imaginary_wavenumber_per_cm": 334, "bonded_neighbours_Å": {"Ni65": "F98 1.83, O96 2.06, O81 2.07, O84 2.13, O93 2.13, O49 2.19", "O81": "Ni65 2.07, Ni73 2.10, Ni66 2.12, Ni74 2.12, Ni33 2.19", "C97": "F101 1.30, F100 1.32, F99 1.37", "F98": "Ni65 1.83"}, "bader_charges_e": {"Ni65": 1.42, "O81": -1.13, "C97": 2.04, "F98": -0.69, "sum over the atoms from the gas": -0.65}, "moments_muB": {"cell": 0.0, "Ni65": -1.75, "Ni66": -1.61, "Ni68": -1.61, "Ni1": 1.6}, "gap_eV": {"r²SCAN+rVV10": 0.11, "HSE06-D3(BJ)": 0.9}, "dipole_e_Å": -0.4, "other_bonds_since_the_reactants": "Ni74–F99 formed"}, {"state": "the path's end", "is": "a minimum", "energy_eV": -0.33, "lengths_Å": {"F98–C97": 2.81, "Ni65–F98": 1.84, "O81–C97": 1.33}, "bonded_neighbours_Å": {"Ni65": "F98 1.84, O96 2.03, O93 2.13, O84 2.14", "O81": "C97 1.33, Ni74 2.20", "C97": "F100 1.33, F101 1.33, F99 1.42, O81 1.33", "F98": "Ni65 1.84"}, "bader_charges_e": {"Ni65": 1.3, "O81": -1.27, "C97": 2.48, "F98": -0.75, "sum over the atoms from the gas": -0.25}, "moments_muB": {"cell": 0.0, "Ni10": -1.61, "Ni9": -1.61, "Ni68": -1.61, "Ni65": -1.61}, "gap_eV": {"r²SCAN+rVV10": 1.47, "HSE06-D3(BJ)": 3.5}, "dipole_e_Å": -0.68, "other_bonds_since_the_reactants": "Ni74–F99 formed, and Ni33–O81 parted"}]}, "structures": {"about": "Positions in Å of the reacting groups and the atoms that hold them, with the vacuum along +z. The minima and saddles are r²SCAN+rVV10's. The slab is periodic in its plane, so two bonded atoms may be printed a cell apart.", "the path's start": "Ni33 13.20 13.20 8.06; O49 11.73 11.73 8.06; Ni65 11.71 11.73 10.10; Ni66 11.71 14.67 10.10; Ni73 14.65 11.73 10.10; Ni74 14.65 14.67 10.10; O81 13.19 13.20 10.11; O84 13.19 10.27 10.12; O93 10.25 13.20 10.11; O96 10.25 10.26 10.12; C97 12.53 13.21 13.23; F98 11.96 12.13 12.71; F99 13.83 13.19 13.01; F100 12.00 14.31 12.69; F101 12.30 13.23 14.53", "saddle 1": "Ni33 13.19 13.20 8.05; O49 11.72 11.73 8.07; Ni65 11.72 11.73 10.30; Ni66 11.71 14.65 10.12; Ni73 14.64 11.72 10.10; Ni74 14.64 14.66 10.11; O81 13.20 13.20 10.06; O84 13.22 10.23 10.09; O93 10.22 13.22 10.08; O96 10.25 10.26 10.06; C97 12.80 13.67 12.88; F98 11.84 11.84 12.15; F99 14.02 14.17 12.69; F100 11.89 14.54 12.43; F101 12.60 13.43 14.14", "saddle 2": "Ni33 13.18 13.19 8.06; O49 11.74 11.74 8.08; Ni65 11.71 11.72 10.27; Ni66 11.68 14.67 10.11; Ni73 14.66 11.70 10.11; Ni74 14.66 14.67 10.11; O81 13.17 13.18 10.24; O84 13.22 10.23 10.08; O93 10.22 13.23 10.08; O96 10.26 10.27 10.04; C97 13.29 13.59 12.45; F98 11.73 11.73 12.10; F99 14.35 14.43 12.30; F100 12.19 14.33 12.56; F101 13.51 12.87 13.50", "the path's end": "Ni33 13.18 13.19 8.00; O49 11.76 11.76 8.10; Ni65 11.61 11.63 10.32; Ni66 11.63 14.72 10.14; Ni73 14.71 11.65 10.15; Ni74 14.74 14.75 10.13; O81 13.24 13.26 10.75; O84 13.23 10.25 10.10; O93 10.23 13.24 10.09; O96 10.19 10.20 10.02; C97 13.43 13.44 12.06; F98 11.43 11.46 12.14; F99 14.42 14.43 12.25; F100 12.36 13.91 12.69; F101 13.91 12.37 12.68"}, "notes_on_the_results": {"doubts": ["The program warned of the electronic state or energy of saddle 1 (unconfirmed state)."]}, "run_times": ["search for the step's paths with the learned potential PET-MAD and D3(BJ) (101 atoms): 1,911 s on 16 vCPUs (AMD EPYC).", "starts for a second search with the learned potential PET-MAD and D3(BJ) (101 atoms): 267 s on 8 vCPUs (Intel Xeon).", "searches for saddles and their ends with a learned potential, and not DFT (101 atoms): 67 s on one shared H100.", "r²SCAN+rVV10 relaxation, with the learned potential PET-MAD choosing the steps, 7 runs (96 to 101 atoms): 204 to 498 s each on 16 vCPUs (AMD EPYC, AMD EPYC 9755, Intel Xeon, Intel Xeon 6975P-C).", "r²SCAN+rVV10 single point, with a search for lower electronic states, 12 runs (96 to 101 atoms): 357 to 1,455 s each on 16 vCPUs (AMD EPYC, AMD EPYC 9755, Intel Xeon, Intel Xeon 6975P-C).", "r²SCAN+rVV10 relaxation of a molecule in the DFT code, with the learned potential PET-MAD choosing the steps (5 atoms): 15 s on 8 vCPUs (AMD EPYC).", "r²SCAN+rVV10 single point of a molecule in the DFT code, with a search for lower electronic states (5 atoms): 16 s on 8 vCPUs (AMD EPYC).", "r²SCAN+rVV10 search for saddles and their ends in the DFT code, with the learned potential PET-MAD choosing the steps (101 atoms): 6,112 s on 16 vCPUs (Intel Xeon).", "rev-vdW-DF2 single point of a molecule in the DFT code, with a search for lower electronic states (5 atoms): 10 s on 8 vCPUs (AMD EPYC).", "RPBE single point of a molecule in the DFT code, with a search for lower electronic states (5 atoms): 5 s on 8 vCPUs (AMD EPYC).", "HSE06-D3(BJ) single point of a molecule in the DFT code, with a search for lower electronic states (5 atoms): 13 s on 8 vCPUs (AMD EPYC).", "rev-vdW-DF2 single point, with a search for lower electronic states (96 atoms): 256 s on 16 vCPUs (AMD EPYC).", "RPBE single point, with a search for lower electronic states (96 atoms): 367 s on 16 vCPUs (Intel Xeon).", "HSE06-D3(BJ) single point, with a search for lower electronic states (96 atoms): 20 s on one H100.", "rev-vdW-DF2 single points on 4 structures in the DFT code, with a search for lower electronic states (101 atoms): 2,101 s on 16 vCPUs (Intel Xeon).", "RPBE single points on 4 structures in the DFT code, with a search for lower electronic states (101 atoms): 1,357 s on 16 vCPUs (Intel Xeon).", "HSE06-D3(BJ) single points on 4 structures in the DFT code, with a search for lower electronic states (101 atoms): 224 s on one H100.", "r²SCAN+rVV10 force constants by finite differences in the DFT code, 5 runs (96 to 101 atoms): 2,038 to 3,421 s each on 16 vCPUs (AMD EPYC, Intel Xeon).", "r²SCAN+rVV10 force constants by finite differences in the DFT code (5 atoms): 65 s on 8 vCPUs (AMD EPYC)."]}